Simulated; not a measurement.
{"formula": "Ba2AuGa4Ge3", "space_group": "P-4m2", "property": "electric field gradients and quadrupole couplings", "method": {"name": "r²SCAN", "program": "dft", "known_error": "These runs use's own PAW data, which differ from the ground state's."}, "notes": ["The gradients are for atoms at rest. Vzz is the tensor's principal value of largest size. A coupling is the size of eQVzz/h, for the isotope's tabulated quadrupole moment Q (Stone, IAEA, INDC(NDS)-0833, 2021). A site's number counts its element's sites in the structure's order.", "Spin–orbit coupling is left out, which can move the gradients at and beside Au. In our tests it moved some heavy elements' by next to nothing, and Bi's in Bi₂Se₃ by over half."], "caution": "Some of these results are doubtful; see the notes after them.", "values": {"sites": {"Ba": {"Vzz_1e21_V_per_m2": -2.79, "asymmetry": 0.5, "isotope": "137Ba", "quadrupole_coupling_size_MHz": 15.9, "highest_NQR_line_MHz": 8.28}, "Au": {"Vzz_1e21_V_per_m2": -14.5, "asymmetry": 0.0, "Vzz_axis": "along c", "isotope": "197Au", "quadrupole_coupling_size_MHz": 192, "highest_NQR_line_MHz": 95.8}, "Ga1": {"Vzz_1e21_V_per_m2": -3.5, "asymmetry": 0.0, "isotope": "69Ga", "quadrupole_coupling_size_MHz": 14.5, "highest_NQR_line_MHz": 7.24}, "Ga2": {"Vzz_1e21_V_per_m2": -3.17, "asymmetry": 0.0, "isotope": "69Ga", "quadrupole_coupling_size_MHz": 13.1, "highest_NQR_line_MHz": 6.55}, "Ga3": {"Vzz_1e21_V_per_m2": -4.09, "asymmetry": 0.1, "isotope": "69Ga", "quadrupole_coupling_size_MHz": 16.9, "highest_NQR_line_MHz": 8.48}, "Ge1": {"Vzz_1e21_V_per_m2": -13.6, "asymmetry": 0.0, "isotope": "73Ge", "quadrupole_coupling_size_MHz": 64.6, "highest_NQR_line_MHz": 10.8}, "Ge2": {"Vzz_1e21_V_per_m2": null}}}, "structure": {"cell": {"a": 4.7, "c": 10.367}, "sites": [["Ba", "2g", 0, 0.5, 0.2485], ["Au", "1a", 0, 0, 0], ["Ga", "1c", 0.5, 0.5, 0.5], ["Ga", "1d", 0, 0, 0.5], ["Ga", "2g", 0, 0.5, 0.8792], ["Ge", "1b", 0.5, 0.5, 0], ["Ge", "2g", 0, 0.5, 0.6246]], "relaxed_in": "r²SCAN", "starting_structure": "a calculated one from the Alexandria database"}, "ground_state": {"method": "r²SCAN", "program": "dft", "energy_above_hull_meV_per_atom": 69, "magnetic_order": "none"}, "notes_on_the_results": {"notes": ["In 10²¹ V/m², Vzz comes out as −0.48 (asymmetry 0.95) at Ge2. That isn't given as a value, since it changes much with the k-points.", "By Löwdin's projections in the DFT code, Au's d orbitals hold 9.60 electrons, and dxy + dx²−y² − (dxz + dyz)/2 − dz² is 0.00, with z along the axis of Vzz. These counts move charge from anions to cations, so they compare only between sites with like neighbours, and to about 0.03 electron. A positive imbalance makes Vzz more positive, but uneven p orbitals, which aren't counted, often outweigh it.", "The gradient at Au is less sure than the known error says. Those of linear gold(I) were 11 to 38% too small, and those of square-planar gold(III) up to 1.9 mm/s off, most of all where the measured one is near zero.", "At Ba, Ga1, Ga2, Ga3 and Ge1, a coarser mesh of k-points may change the gradient by up to a quarter, or by 0.04 × 10²¹ V/m² where it is small.", "Where the asymmetry is near 1, Vzz's sign and axis say little."]}, "run_times": {"this_property": ["r²SCAN single point with electric field gradients (10 atoms, 1,690 k-points): 4.1 min on 4 vCPUs (Intel Xeon).", "r²SCAN single point with electric field gradients on a coarser k-mesh as a check (10 atoms, 784 k-points): 46 s on 4 vCPUs (Intel Xeon).", "r²SCAN single point (10 atoms, 384 k-points): 45 s on 4 vCPUs (AMD EPYC).", "Together these used 23 vCPU-minutes."]}}